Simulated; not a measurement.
{"material": "amorphous SiO₂/largely crystalline HfO₂ with an oxide layer of 75% Ag and 25% C", "family": "dipole layers between amorphous silica and largely crystalline hafnia", "design": {"dopant": "C", "codopant": "Ag", "share": 75}, "added_cations_1e14_per_cm2": {"Ag": 5.44, "C": 1.81}, "method": "Learned potentials made this structure. NEP89 quenched the two films, and PET-MAD relaxed them, and then, with every mass set to 25 u, melted the middle of the stack at 5000 K, held it at 3200 K for 4.5 ps, cooled it to 1400 K in 9 ps and then to 100 K, and relaxed it. r²SCAN at 500 eV (PAW, Γ point, dipole correction) then relaxed it for up to 12 steps, towards 0.12 eV/Å. Atoms tagged 0 stayed where the potentials put them, and those tagged 2 moved as one body. The undoped stacks' and crystalline oxides' values were calculated beforehand in the DFT code, with the same PAW files. A threshold shift is the vacuum step of a blank, which is the same stack with a layer of HfO₂, less this stack's. In trials with C alone, no chain of bonds joined the silica to the hafnia in 12 of 16 cells. The shift of such a cell is that of two separate faces with the oxide between them, and not of a bonded gate stack. About half of the carbon was free CO₂.", "check_against_measurements": "This method missed its check: for six elements, differences between mean shifts were 0.32 V off, where 0.25 was allowed and predicting no change gives 0.44. That supports a large change's direction, and not its size. The other quantities are unchecked. No measured shift was compared for Ag. No measured shift was compared for C.", "limits": "There is no silicon channel, gate metal or fixed charge, and the layer was put at the interface by hand. The potentials have no explicit long-range electrostatics. PET-MAD's energies favour large dipoles more than r²SCAN's do, so it probably exaggerates differences between layers. The slab's free faces can set its gap. The melt's height is fixed by an assumed volume for each oxide, which the added thickness mostly repeats.", "note": "This is one small glass. Its step scatters from glass to glass by 0.6 to 1.2 V, depending on the layer, so only the mean of many is a prediction. A state's shares are as the DFT code divides it among the atoms, and another division would give other shares.", "zero_of_the_shifts": "The blank only adds HfO₂ to HfO₂, which should shift nothing, yet its vacuum step lies 0.26 ± 0.05 V from that of the stack with no layer, for an unknown cause. So the zero of these shifts is unsure by about that much, and those from the blank were mostly more negative than the measured ones.", "threshold_shift_of_all_cells_V": {"mean": -0.906, "standard_error": 0.093, "cells": 125, "mean_from_the_stack_with_no_layer": -0.631}, "r2SCAN": {"vacuum_step_hafnia_less_silica_eV": -0.786, "slab_gap_eV": 2.071, "highest_filled_state_shares": {"O": 0.36, "Si": 0.02, "Hf": 0.0, "Ag": 0.61, "C": 0.0}, "lowest_empty_state_shares": {"O": 0.43, "Si": 0.05, "Hf": 0.01, "Ag": 0.5, "C": 0.02}, "threshold_shift_V": -0.807, "largest_force_left_eV_per_angstrom": 0.11, "dopants": {"Ag": {"effective_coordination_number": 2.51, "oxygen_bond_angstrom": 2.224, "share_of_its_oxygens_on_Si": 0.8, "share_of_its_oxygens_on_Hf": 0.3}, "C": {"effective_coordination_number": 2.5, "oxygen_bond_angstrom": 1.224, "share_of_its_oxygens_on_Si": 0.2, "share_of_its_oxygens_on_Hf": 0.4}}, "Si_O_Si_bridges": 44, "oxygens_on_one_Si": 8, "O_O_bonds": 0}, "structure_from_the_learned_potentials": {"cell_angstrom": [10.5, 10.5, 29.0], "elements": "O O O Si O O Si O O Si Si Si O O Si Si O Si O Si O Si Si Si O O Si O Si O O O Si Si O O Si O O Si O O Si O O O O O O O O O O Si O Si Si O O Si O O O O O O O O Si O O O O O O O Hf Hf Hf Hf Hf Hf O Hf O Hf O O O O Hf O Hf O O O Hf O O Hf O O O O O O Hf Hf O O O O Hf Hf O O O O O O O O O O Hf O O O O O Hf Hf Hf Hf O Hf O Hf O O O O O Hf Ag O O Ag O O Ag Ag O C Ag O Ag C O", "tags": "100100001000001110111101111100100010100001000010111100110001100001110101211222212111111212221122221122111111212121212111212221212211222212121221111111111111111", "positions_angstrom": [[1.053, 10.463, 12.635], [1.394, 6.51, 7.47], [8.62, 4.161, 5.213], [0.546, 6.709, 11.053], [8.257, 10.079, 8.753], [5.277, 7.773, 5.685], [3.845, 8.242, 6.253], [9.301, 0.424, 6.651], [5.043, 8.307, 10.249], [4.896, 7.31, 8.963], [1.675, 0.043, 8.838], [8.517, 4.153, 8.341], [9.757, 8.275, 7.384], [2.667, 0.768, 7.802], [6.784, 1.63, 10.949], [10.497, 2.925, 16.427], [3.106, 1.614, 12.315], [6.628, 7.547, 6.539], [4.27, 5.934, 9.634], [2.496, 0.148, 11.894], [4.026, 2.208, 9.953], [8.272, 10.406, 10.35], [4.367, 3.67, 6.256], [4.72, 8.367, 11.861], [7.816, 4.491, 12.486], [10.158, 3.498, 11.552], [9.04, 4.6, 11.386], [0.913, 8.051, 11.866], [2.022, 5.938, 6.088], [6.277, 7.185, 8.105], [5.68, 2.196, 12.018], [3.202, 4.806, 6.121], [3.911, 0.792, 6.791], [8.727, 9.536, 7.302], [6.518, 2.492, 9.587], [3.847, 7.892, 7.857], [10.452, 9.26, 12.37], [3.892, 2.138, 5.833], [4.679, 3.568, 7.845], [0.535, 7.675, 8.191], [0.061, 2.708, 6.382], [9.752, 6.065, 11.768], [7.195, 4.681, 5.883], [7.486, 8.92, 6.471], [1.434, 8.998, 8.435], [0.747, 5.16, 5.371], [8.413, 1.46, 10.998], [3.81, 9.864, 6.01], [0.04, 7.059, 9.574], [0.324, 2.033, 17.747], [6.642, 10.484, 10.746], [3.58, 9.477, 12.218], [7.202, 4.192, 7.421], [10.064, 4.243, 6.032], [5.925, 8.549, 12.9], [3.504, 5.66, 11.056], [5.148, 2.332, 8.774], [7.341, 6.294, 5.822], [0.371, 0.977, 8.637], [4.142, 2.58, 11.522], [2.219, 0.102, 10.324], [2.702, 7.331, 5.498], [9.688, 4.899, 7.484], [8.979, 2.593, 8.458], [5.714, 4.137, 5.405], [1.912, 5.823, 10.975], [3.884, 4.189, 11.679], [8.404, 4.748, 9.849], [9.943, 1.676, 7.506], [4.153, 6.773, 12.111], [5.21, 1.019, 7.787], [9.381, 9.533, 11.133], [9.968, 0.835, 23.787], [3.025, 9.658, 20.109], [2.805, 1.877, 19.563], [1.219, 3.228, 21.771], [2.971, 4.646, 22.252], [1.219, 1.983, 23.359], [8.225, 7.228, 23.362], [10.195, 5.57, 18.334], [6.471, 4.647, 22.252], [1.018, 3.002, 19.687], [10.228, 1.613, 20.152], [8.25, 8.035, 19.654], [2.961, 7.154, 19.914], [6.608, 0.038, 18.078], [4.358, 4.074, 17.952], [8.23, 8.477, 21.78], [1.444, 4.338, 18.123], [1.22, 5.756, 21.972], [9.972, 9.892, 22.265], [1.222, 8.477, 21.779], [3.022, 0.258, 18.413], [10.133, 4.477, 20.002], [9.975, 8.524, 23.742], [2.97, 8.526, 23.735], [8.22, 1.981, 23.357], [2.968, 3.278, 23.727], [8.232, 6.259, 18.184], [6.38, 5.477, 18.324], [9.969, 3.277, 23.732], [4.72, 0.507, 21.968], [9.905, 9.529, 20.119], [10.041, 7.106, 19.786], [6.409, 9.662, 20.003], [3.005, 4.426, 20.155], [4.753, 8.205, 19.644], [2.932, 5.677, 18.518], [4.722, 5.76, 21.964], [4.607, 9.516, 18.027], [6.468, 3.277, 23.723], [6.623, 4.142, 16.655], [2.968, 9.894, 22.261], [5.337, 2.666, 16.636], [2.975, 6.083, 23.78], [6.202, 4.312, 19.922], [8.222, 0.504, 21.973], [1.216, 9.888, 18.23], [5.182, 1.632, 18.449], [9.544, 2.095, 15.43], [2.97, 0.837, 23.783], [6.453, 7.071, 19.814], [1.218, 0.505, 21.974], [4.718, 3.234, 21.769], [6.47, 9.895, 22.26], [8.243, 9.281, 18.047], [6.472, 6.084, 23.78], [7.973, 1.367, 18.388], [8.226, 3.228, 21.771], [8.223, 5.757, 21.968], [9.727, 0.496, 18.682], [4.546, 3.079, 19.736], [4.719, 1.983, 23.353], [4.723, 7.23, 23.358], [9.971, 6.082, 23.784], [9.972, 4.643, 22.257], [1.305, 6.883, 18.023], [1.222, 7.229, 23.363], [6.228, 7.131, 15.635], [6.473, 8.526, 23.732], [6.153, 0.877, 16.148], [4.721, 8.482, 21.776], [6.468, 0.837, 23.781], [1.193, 8.308, 19.629], [7.945, 7.505, 13.241], [4.713, 6.652, 18.068], [9.83, 4.372, 16.647], [7.898, 4.311, 14.759], [3.734, 3.117, 15.329], [9.637, 8.892, 13.698], [9.899, 2.649, 13.402], [6.13, 10.103, 14.413], [1.541, 3.015, 15.617], [5.082, 7.142, 15.419], [9.348, 0.108, 14.842], [2.947, 1.556, 16.646], [6.104, 5.636, 12.387], [2.714, 2.556, 15.871], [3.947, 7.131, 15.206]]}, "structure_after_r2SCAN": {"cell_angstrom": [10.5, 10.5, 29.0], "elements": "O O O Si O O Si O O Si Si Si O O Si Si O Si O Si O Si Si Si O O Si O Si O O O Si Si O O Si O O Si O O Si O O O O O O O O O O Si O Si Si O O Si O O O O O O O O Si O O O O O O O Hf Hf Hf Hf Hf Hf O Hf O Hf O O O O Hf O Hf O O O Hf O O Hf O O O O O O Hf Hf O O O O Hf Hf O O O O O O O O O O Hf O O O O O Hf Hf Hf Hf O Hf O Hf O O O O O Hf Ag O O Ag O O Ag Ag O C Ag O Ag C O", "tags": "100100001000001110111101111100100010100001000010111100110001100001110101211222212111111212221122221122111111212121212111212221212211222212121221111111111111111", "positions_angstrom": [[1.12, 10.427, 12.641], [1.394, 6.51, 7.47], [8.62, 4.161, 5.213], [0.573, 6.687, 11.061], [8.257, 10.079, 8.753], [5.277, 7.773, 5.685], [3.845, 8.242, 6.253], [9.301, 0.424, 6.651], [5.03, 8.319, 10.219], [4.896, 7.31, 8.963], [1.675, 0.043, 8.838], [8.517, 4.153, 8.341], [9.757, 8.275, 7.384], [2.667, 0.768, 7.802], [6.83, 1.661, 10.942], [11.228, 2.848, 15.882], [3.169, 1.552, 12.318], [6.628, 7.547, 6.539], [4.29, 5.924, 9.62], [2.552, 0.088, 11.888], [4.047, 2.176, 9.959], [8.332, 10.448, 10.338], [4.367, 3.67, 6.256], [4.758, 8.296, 11.83], [7.953, 4.239, 12.341], [10.353, 3.575, 11.056], [9.12, 4.542, 11.236], [0.897, 8.021, 11.899], [2.022, 5.938, 6.088], [6.277, 7.185, 8.105], [5.724, 2.208, 12.018], [3.202, 4.806, 6.121], [3.911, 0.792, 6.791], [8.727, 9.536, 7.302], [6.525, 2.503, 9.578], [3.847, 7.892, 7.857], [10.47, 9.276, 12.366], [3.892, 2.138, 5.833], [4.679, 3.568, 7.845], [0.535, 7.675, 8.191], [0.061, 2.708, 6.382], [9.774, 6.004, 11.761], [7.195, 4.681, 5.883], [7.486, 8.92, 6.471], [1.434, 8.998, 8.435], [0.747, 5.16, 5.371], [8.465, 1.509, 10.971], [3.81, 9.864, 6.01], [0.065, 7.051, 9.583], [1.03, 1.964, 17.216], [6.71, 10.509, 10.77], [3.627, 9.411, 12.217], [7.202, 4.192, 7.421], [10.064, 4.243, 6.032], [6.042, 8.446, 12.763], [3.539, 5.633, 11.048], [5.148, 2.332, 8.774], [7.341, 6.294, 5.822], [0.371, 0.977, 8.637], [4.176, 2.549, 11.524], [2.246, 0.067, 10.32], [2.702, 7.331, 5.498], [9.688, 4.899, 7.484], [8.979, 2.593, 8.458], [5.714, 4.137, 5.405], [1.953, 5.832, 10.989], [3.897, 4.154, 11.661], [8.347, 4.819, 9.794], [9.943, 1.676, 7.506], [4.229, 6.713, 12.093], [5.21, 1.019, 7.787], [9.494, 9.598, 11.056], [10.566, 0.776, 23.26], [3.634, 9.616, 19.563], [3.424, 1.826, 19.017], [1.817, 3.169, 21.244], [3.57, 4.586, 21.725], [1.817, 1.924, 22.832], [8.823, 7.168, 22.835], [10.802, 5.518, 17.816], [7.069, 4.588, 21.724], [1.634, 2.949, 19.161], [10.85, 1.547, 19.609], [8.883, 7.976, 19.139], [3.558, 7.109, 19.406], [7.238, 0.007, 17.606], [4.94, 4.04, 17.437], [8.828, 8.418, 21.252], [2.045, 4.299, 17.606], [1.819, 5.697, 21.444], [10.57, 9.833, 21.738], [1.821, 8.418, 21.252], [3.627, 0.218, 17.866], [10.733, 4.41, 19.462], [10.573, 8.465, 23.214], [3.568, 8.467, 23.208], [8.818, 1.922, 22.83], [3.567, 3.219, 23.2], [8.847, 6.229, 17.68], [6.994, 5.459, 17.858], [10.568, 3.218, 23.205], [5.318, 0.448, 21.441], [10.517, 9.467, 19.578], [10.662, 7.036, 19.279], [7.006, 9.639, 19.491], [3.593, 4.379, 19.634], [5.351, 8.172, 19.126], [3.525, 5.637, 18.01], [5.32, 5.701, 21.437], [5.226, 9.49, 17.49], [7.066, 3.218, 23.196], [7.272, 4.102, 16.266], [3.567, 9.835, 21.734], [5.978, 2.666, 16.163], [3.573, 6.024, 23.253], [6.792, 4.281, 19.427], [8.821, 0.445, 21.446], [1.842, 9.822, 17.682], [5.852, 1.617, 17.967], [10.44, 1.93, 14.845], [3.568, 0.778, 23.256], [7.066, 7.052, 19.317], [1.816, 0.446, 21.447], [5.316, 3.174, 21.241], [7.068, 9.836, 21.733], [8.844, 9.225, 17.533], [7.07, 6.024, 23.252], [8.645, 1.326, 17.784], [8.824, 3.169, 21.244], [8.821, 5.698, 21.441], [10.384, 0.444, 18.134], [5.138, 3.043, 19.221], [5.317, 1.924, 22.826], [5.322, 7.171, 22.831], [10.569, 6.023, 23.257], [10.57, 4.584, 21.729], [1.902, 6.843, 17.505], [1.82, 7.17, 22.836], [6.656, 7.104, 15.273], [7.071, 8.466, 23.205], [6.803, 0.886, 15.657], [5.32, 8.423, 21.249], [7.066, 0.778, 23.254], [1.8, 8.256, 19.1], [8.084, 7.383, 12.841], [5.312, 6.618, 17.606], [10.472, 4.268, 16.11], [8.777, 4.255, 14.46], [4.452, 3.13, 14.758], [9.555, 8.964, 13.621], [10.52, 2.594, 12.851], [6.402, 10.077, 14.053], [2.273, 3.079, 15.12], [5.496, 7.218, 15.172], [9.054, 0.201, 14.826], [3.676, 1.579, 16.099], [6.201, 5.404, 12.388], [3.434, 2.582, 15.325], [4.35, 7.308, 15.045]]}, "run_times": ["melt and quench of 2 cells with the learned potential PET-MAD, 64 runs (159 atoms): 2,135 to 7,452 s each on 4 vCPUs (AMD EPYC, Intel Xeon).", "r²SCAN relaxation, 126 runs (159 atoms): 114 to 886 s each on 16 vCPUs (AMD EPYC, Intel Xeon).", "HSE06 single point, 4 runs (159 atoms): 567 to 666 s each on 16 vCPUs (AMD EPYC, Intel Xeon)."]}